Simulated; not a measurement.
{"formula": "Ti2Ta2NbC5", "space_group": "R3m", "property": "Bader charges", "method": {"name": "r²SCAN, with Bader's analysis of the density", "program": "our DFT code", "known_error": "In our tests on over 100 crystals, our DFT code's and VASP's mean charges of an element differed by 0.01 e in the median, and by about 0.3 e at most, in perchlorates, where our DFT code's match a calculation with all the electrons."}, "notes": ["Sites are numbered by element in the order of the structure's list, and are given only where an element's atoms differ by 0.05 e or more.", "A Bader charge is not an oxidation state: in a salt it's usually smaller, and in an alloy it also counts how the atoms share the space.", "Our own script averages the atoms' charges, and gives any maximum of the density on a bond between two like atoms of a non-metal or metalloid to those atoms.", "Electrons between the atoms, as in an electride, count as an atom's unless the density has a maximum there.", "The values leave out spin–orbit coupling."], "values": {"mean_charges_e": {"Ti": 1.8, "Ta": 2.02, "Nb": 1.86, "C": -1.9}, "charges_of_unlike_sites_e": {"C1": -1.83, "C2": -1.91, "C3": -1.92, "C4": -1.84, "C5": -1.98}, "mean_basin_volumes_Å3": {"Ti": 8.0, "Ta": 10.6, "Nb": 10.7, "C": 12.0}}, "structure": {"cell": {"a": 3.126, "c": 38.201}, "sites": [["Ti", "3a", 0, 0, 0], ["Ti", "3a", 0, 0, 0.3974], ["Ta", "3a", 0, 0, 0.1986], ["Ta", "3a", 0, 0, 0.6002], ["Nb", "3a", 0, 0, 0.7972], ["C", "3a", 0, 0, 0.0968], ["C", "3a", 0, 0, 0.3], ["C", "3a", 0, 0, 0.4985], ["C", "3a", 0, 0, 0.6985], ["C", "3a", 0, 0, 0.8994]], "relaxed_in": "r²SCAN", "starting_structure": "a calculated one from the Materials Project"}, "ground_state": {"method": "r²SCAN", "program": "our DFT code", "energy_above_hull_meV_per_atom": 40, "magnetic_order": "none"}, "run_times": {"this_property": ["Our DFT code, r²SCAN single point with Bader charges (10 atoms, 1,024 k-points): 32 s on 4 vCPUs (AMD EPYC)."]}}